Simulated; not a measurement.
{"formula": "Y3Pd3Cu", "space_group": "Imm2", "property": "plasma frequency and Fermi velocity", "method": {"name": "r²SCAN", "program": "The DFT code and BoltzTraP2 26.3.1", "known_error": "In our tests on 28 metals, its plasma frequencies missed the measured ones by 13% in the median and were mostly too high, most of all in the magnets Fe and FeSn, at 1.7 and 2.6 times the measured."}, "notes": ["BoltzTraP2 interpolated the bands from 591 irreducible k-points. The sums over the Fermi surface are at 300 K, without spin–orbit coupling. The plasma frequency is Drude's, unscreened. All electrons are taken to have one mean free path λ, which isn't calculated. Correlations that make electrons heavier are left out."], "values": {"plasma_frequency_eV": 3.59, "rms_fermi_velocity_1e5_m_per_s": 4.83, "resistivity_times_mean_free_path_1e-16_ohm_m2": 19.3, "lowest_plasma_frequency_eV": 3.18, "highest_plasma_frequency_eV": 3.87, "resistivity_times_mean_free_path_along_best_axis_1e-16_ohm_m2": 17.2, "resistivity_times_mean_free_path_along_worst_axis_1e-16_ohm_m2": 24.2}, "structure": {"cell": {"a": 3.768, "b": 4.188, "c": 18.839}, "sites": [["Y", "2a", 0, 0, 0], ["Y", "2a", 0, 0, 0.3702], ["Y", "2b", 0, 0.5, 0.1836], ["Pd", "2a", 0, 0, 0.5284], ["Pd", "2a", 0, 0, 0.8318], ["Pd", "2b", 0, 0.5, 0.6219], ["Cu", "2b", 0, 0.5, 0.752]], "relaxed_in": "r²SCAN", "starting_structure": "a calculated one from the Alexandria database"}, "ground_state": {"method": "r²SCAN", "program": "dft", "energy_above_hull_meV_per_atom": 55, "magnetic_order": "none"}, "notes_on_the_results": {"notes": ["The plasma frequency is 3.87 eV along b, 3.68 along c and 3.18 along a, with a root mean square of 3.59. On their own k-mesh, these sums have 0.45 states per eV and atom at the Fermi level.", "The resistivity times λ is 17.2 × 10⁻¹⁶ Ω m² along b, 18.0 along c and 24.2 along a, with a harmonic mean of 19.3."]}, "run_times": {"this_property": ["r²SCAN single point with band energies (7 atoms, 392 k-points, bands at 93 k-points): 27 s on 4 vCPUs (Intel Xeon).", "r²SCAN single point with band energies, 4 runs (7 atoms, 392 k-points): from 12 s to 38 s (both of those: bands at 320 k-points) on 16 vCPUs, summing to 1.8 min.", "BoltzTraP2, band interpolation and Boltzmann transport, 3 runs (7 atoms, 5 bands): from 4 s (93 irreducible k-points) to 5 s (591 irreducible k-points) on 4 vCPUs (Intel Xeon), summing to 13 s.", "Together these used 31 vCPU-minutes."]}}